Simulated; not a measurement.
{"formula": "Gd3ScO6", "space_group": "Cmc2_1", "property": "shifts of the vibrations at Γ with pressure", "method": {"name": "harmonic modes at Γ, from force constants by displacements in r²SCAN, in cells with 2% less and more volume, with the shape and atoms relaxed, in the same magnetic order", "program": "The DFT code, with our own scripts for the modes and their slopes", "known_error": "We haven't tested a magnet's slopes against measurement, but in 14 insulators without moments, half of 62 measured slopes, all under 10 cm⁻¹ per GPa, were met within 0.4."}, "notes": ["A Grüneisen parameter is −d ln ν/d ln V, and a slope is that times the frequency over the bulk modulus, both at zero pressure and 0 K.", "In our tests, two codes' Grüneisen parameters differed by up to 0.15 for lines above 170 cm⁻¹, and mostly by up to 0.4 for those from 90 to 150, and none under 90 was compared. For a line near 90 cm⁻¹ that pressure softens fast, they were −5.9 and −4.4.", "Polar modes are taken at their transverse frequencies.", "The remaining notes are on the crystal's structure and ground state.", "The gap in r²SCAN is typically 20 to 30% too narrow, by our tests.", "r²SCAN can choose the wrong magnetic order, or give one to a crystal that really has none."], "caution": "The crystal's structure or ground state is in some doubt; see the notes after the results.", "structure": {"cell": {"a": 9.063, "b": 11.091, "c": 5.597}, "sites": [["Gd", "4a", 0, 0.1033, 0], ["Gd", "8b", 0.1993, 0.3877, 0.0514], ["Sc", "4a", 0, 0.3392, 0.5671], ["O", "4a", 0, 0.2777, 0.2264], ["O", "4a", 0, 0.4827, 0.8234], ["O", "8b", 0.1548, 0.25, 0.7412], ["O", "8b", 0.1599, 0.0135, 0.2743]], "relaxed_in": "r²SCAN", "starting_structure": "a calculated one from the Open Quantum Materials Database"}, "values": {"highest_mode_slope_cm-1_per_GPa": 3.6, "highest_mode_gruneisen_parameter": 0.8, "least_gruneisen_parameter_of_modes_from_50_cm-1": 0.6, "modes": [{"frequency_cm-1": 75, "symmetry": "A2", "allowed_in": "Raman", "gruneisen_parameter": 0.6, "slope_cm-1_per_GPa": 0.3, "kinetic_energy_and_motion": "Gd 84%"}, {"frequency_cm-1": 86, "symmetry": "A1", "allowed_in": "Raman and infrared", "gruneisen_parameter": 6.2, "slope_cm-1_per_GPa": 3.8, "kinetic_energy_and_motion": "Gd 63%, Sc 19%, O 18%"}, {"frequency_cm-1": 90, "symmetry": "B1", "allowed_in": "Raman and infrared", "gruneisen_parameter": 0.9, "slope_cm-1_per_GPa": 0.6, "kinetic_energy_and_motion": "Gd 94%"}, {"frequency_cm-1": 97, "symmetry": "A2", "allowed_in": "Raman", "gruneisen_parameter": 1.7, "slope_cm-1_per_GPa": 1.2, "kinetic_energy_and_motion": "Gd 92%"}, {"frequency_cm-1": 101, "symmetry": "B2", "allowed_in": "Raman and infrared", "gruneisen_parameter": 1.2, "slope_cm-1_per_GPa": 0.9, "kinetic_energy_and_motion": "Gd 92%"}, {"frequency_cm-1": 104, "symmetry": "A1", "allowed_in": "Raman and infrared", "gruneisen_parameter": 2.7, "slope_cm-1_per_GPa": 2.0, "kinetic_energy_and_motion": "Gd 81%"}, {"frequency_cm-1": 119, "symmetry": "B2", "allowed_in": "Raman and infrared", "gruneisen_parameter": 2.3, "slope_cm-1_per_GPa": 1.9, "kinetic_energy_and_motion": "Gd 91%"}, {"frequency_cm-1": 119, "symmetry": "B1", "allowed_in": "Raman and infrared", "gruneisen_parameter": 1.5, "slope_cm-1_per_GPa": 1.3, "kinetic_energy_and_motion": "Gd 88%"}, {"frequency_cm-1": 122, "symmetry": "A1", "allowed_in": "Raman and infrared", "gruneisen_parameter": 1.1, "slope_cm-1_per_GPa": 0.9, "kinetic_energy_and_motion": "Gd 98%"}, {"frequency_cm-1": 130, "symmetry": "A2", "allowed_in": "Raman", "gruneisen_parameter": 1.0, "slope_cm-1_per_GPa": 1.0, "kinetic_energy_and_motion": "Gd 89%"}, {"frequency_cm-1": 144, "symmetry": "A2", "allowed_in": "Raman", "gruneisen_parameter": 2.0, "slope_cm-1_per_GPa": 2.1, "kinetic_energy_and_motion": "Gd 93%"}, {"frequency_cm-1": 161, "symmetry": "B2", "allowed_in": "Raman and infrared", "gruneisen_parameter": 1.3, "slope_cm-1_per_GPa": 1.5, "kinetic_energy_and_motion": "Gd 77%"}, {"frequency_cm-1": 164, "symmetry": "B1", "allowed_in": "Raman and infrared", "gruneisen_parameter": 2.7, "slope_cm-1_per_GPa": 3.1, "kinetic_energy_and_motion": "Gd 62%, O 34%"}, {"frequency_cm-1": 173, "symmetry": "B2", "allowed_in": "Raman and infrared", "gruneisen_parameter": 1.54, "slope_cm-1_per_GPa": 1.9, "kinetic_energy_and_motion": "Gd 95%"}, {"frequency_cm-1": 175, "symmetry": "A1", "allowed_in": "Raman and infrared", "gruneisen_parameter": 3.23, "slope_cm-1_per_GPa": 4.0, "kinetic_energy_and_motion": "O 48%, Gd 30%, Sc 22%"}, {"frequency_cm-1": 203, "symmetry": "B2", "allowed_in": "Raman and infrared", "gruneisen_parameter": 1.98, "slope_cm-1_per_GPa": 2.9, "kinetic_energy_and_motion": "O 38%, Sc 35%, Gd 27%"}, {"frequency_cm-1": 203, "symmetry": "A2", "allowed_in": "Raman", "gruneisen_parameter": 1.54, "slope_cm-1_per_GPa": 2.2, "kinetic_energy_and_motion": "O 76%, Sc 18%"}, {"frequency_cm-1": 205, "symmetry": "A1", "allowed_in": "Raman and infrared", "gruneisen_parameter": 1.98, "slope_cm-1_per_GPa": 2.9, "kinetic_energy_and_motion": "Gd 53%, O 41%"}, {"frequency_cm-1": 213, "symmetry": "B1", "allowed_in": "Raman and infrared", "gruneisen_parameter": 1.35, "slope_cm-1_per_GPa": 2.0, "kinetic_energy_and_motion": "Gd 43%, Sc 32%, O 26%"}, {"frequency_cm-1": 217, "symmetry": "A1", "allowed_in": "Raman and infrared", "gruneisen_parameter": 1.69, "slope_cm-1_per_GPa": 2.6, "kinetic_energy_and_motion": "Gd 67%, O 33%"}, {"frequency_cm-1": 217, "symmetry": "A2", "allowed_in": "Raman", "gruneisen_parameter": 1.21, "slope_cm-1_per_GPa": 1.9, "kinetic_energy_and_motion": "O 50%, Sc 34%, Gd 16%"}, {"frequency_cm-1": 239, "symmetry": "B1", "allowed_in": "Raman and infrared", "gruneisen_parameter": 1.53, "slope_cm-1_per_GPa": 2.6, "kinetic_energy_and_motion": "O 78%, Gd 17%"}, {"frequency_cm-1": 256, "symmetry": "A2", "allowed_in": "Raman", "gruneisen_parameter": 1.84, "slope_cm-1_per_GPa": 3.3, "kinetic_energy_and_motion": "O 86%"}, {"frequency_cm-1": 261, "symmetry": "B2", "allowed_in": "Raman and infrared", "gruneisen_parameter": 1.53, "slope_cm-1_per_GPa": 2.8, "kinetic_energy_and_motion": "O 57%, Sc 27%, Gd 16%"}, {"frequency_cm-1": 279, "symmetry": "A1", "allowed_in": "Raman and infrared", "gruneisen_parameter": 1.88, "slope_cm-1_per_GPa": 3.7, "kinetic_energy_and_motion": "O 85%"}, {"frequency_cm-1": 287, "symmetry": "B1", "allowed_in": "Raman and infrared", "gruneisen_parameter": 1.31, "slope_cm-1_per_GPa": 2.7, "kinetic_energy_and_motion": "O 82%"}, {"frequency_cm-1": 292, "symmetry": "B1", "allowed_in": "Raman and infrared", "gruneisen_parameter": 1.74, "slope_cm-1_per_GPa": 3.6, "kinetic_energy_and_motion": "O 96%"}, {"frequency_cm-1": 293, "symmetry": "A1", "allowed_in": "Raman and infrared", "gruneisen_parameter": 1.52, "slope_cm-1_per_GPa": 3.2, "kinetic_energy_and_motion": "O 91%"}, {"frequency_cm-1": 308, "symmetry": "A1", "allowed_in": "Raman and infrared", "gruneisen_parameter": 1.48, "slope_cm-1_per_GPa": 3.2, "kinetic_energy_and_motion": "Sc 52%, O 43%"}, {"frequency_cm-1": 310, "symmetry": "A2", "allowed_in": "Raman", "gruneisen_parameter": 1.35, "slope_cm-1_per_GPa": 3.0, "kinetic_energy_and_motion": "O 97%"}, {"frequency_cm-1": 317, "symmetry": "B2", "allowed_in": "Raman and infrared", "gruneisen_parameter": 1.21, "slope_cm-1_per_GPa": 2.7, "kinetic_energy_and_motion": "O 86%"}, {"frequency_cm-1": 324, "symmetry": "B2", "allowed_in": "Raman and infrared", "gruneisen_parameter": 1.3, "slope_cm-1_per_GPa": 3.0, "kinetic_energy_and_motion": "O 60%, Sc 31%"}, {"frequency_cm-1": 333, "symmetry": "A1", "allowed_in": "Raman and infrared", "gruneisen_parameter": 1.43, "slope_cm-1_per_GPa": 3.4, "kinetic_energy_and_motion": "O 75%, Sc 21%"}, {"frequency_cm-1": 338, "symmetry": "B1", "allowed_in": "Raman and infrared", "gruneisen_parameter": 1.11, "slope_cm-1_per_GPa": 2.7, "kinetic_energy_and_motion": "O 93%"}, {"frequency_cm-1": 355, "symmetry": "A2", "allowed_in": "Raman", "gruneisen_parameter": 1.68, "slope_cm-1_per_GPa": 4.2, "kinetic_energy_and_motion": "O 96%"}, {"frequency_cm-1": 357, "symmetry": "B1", "allowed_in": "Raman and infrared", "gruneisen_parameter": 1.8, "slope_cm-1_per_GPa": 4.6, "kinetic_energy_and_motion": "O 96%"}, {"frequency_cm-1": 369, "symmetry": "A2", "allowed_in": "Raman", "gruneisen_parameter": 1.17, "slope_cm-1_per_GPa": 3.1, "kinetic_energy_and_motion": "O 94%"}, {"frequency_cm-1": 385, "symmetry": "B1", "allowed_in": "Raman and infrared", "gruneisen_parameter": 1.49, "slope_cm-1_per_GPa": 4.1, "kinetic_energy_and_motion": "O 98%"}, {"frequency_cm-1": 396, "symmetry": "A1", "allowed_in": "Raman and infrared", "gruneisen_parameter": 1.46, "slope_cm-1_per_GPa": 4.1, "kinetic_energy_and_motion": "O 96%"}, {"frequency_cm-1": 400, "symmetry": "A2", "allowed_in": "Raman", "gruneisen_parameter": 1.46, "slope_cm-1_per_GPa": 4.2, "kinetic_energy_and_motion": "O 96%"}, {"frequency_cm-1": 404, "symmetry": "B2", "allowed_in": "Raman and infrared", "gruneisen_parameter": 1.49, "slope_cm-1_per_GPa": 4.3, "kinetic_energy_and_motion": "O 87%"}, {"frequency_cm-1": 407, "symmetry": "A1", "allowed_in": "Raman and infrared", "gruneisen_parameter": 1.31, "slope_cm-1_per_GPa": 3.8, "kinetic_energy_and_motion": "O 86%"}, {"frequency_cm-1": 415, "symmetry": "B2", "allowed_in": "Raman and infrared", "gruneisen_parameter": 1.31, "slope_cm-1_per_GPa": 3.9, "kinetic_energy_and_motion": "O 78%, Sc 20%"}, {"frequency_cm-1": 431, "symmetry": "B2", "allowed_in": "Raman and infrared", "gruneisen_parameter": 1.2, "slope_cm-1_per_GPa": 3.7, "kinetic_energy_and_motion": "O 81%, Sc 16%"}, {"frequency_cm-1": 431, "symmetry": "A1", "allowed_in": "Raman and infrared", "gruneisen_parameter": 0.93, "slope_cm-1_per_GPa": 2.9, "kinetic_energy_and_motion": "O 76%, Sc 22%"}, {"frequency_cm-1": 451, "symmetry": "B2", "allowed_in": "Raman and infrared", "gruneisen_parameter": 1.23, "slope_cm-1_per_GPa": 3.9, "kinetic_energy_and_motion": "O 99%"}, {"frequency_cm-1": 489, "symmetry": "A1", "allowed_in": "Raman and infrared", "gruneisen_parameter": 1.46, "slope_cm-1_per_GPa": 5.1, "kinetic_energy_and_motion": "O 94%"}, {"frequency_cm-1": 491, "symmetry": "B1", "allowed_in": "Raman and infrared", "gruneisen_parameter": 0.77, "slope_cm-1_per_GPa": 2.7, "kinetic_energy_and_motion": "O 74%, Sc 26%; stretches Sc–O"}, {"frequency_cm-1": 501, "symmetry": "B2", "allowed_in": "Raman and infrared", "gruneisen_parameter": 1.41, "slope_cm-1_per_GPa": 5.0, "kinetic_energy_and_motion": "O 94%"}, {"frequency_cm-1": 511, "symmetry": "A2", "allowed_in": "Raman", "gruneisen_parameter": 1.02, "slope_cm-1_per_GPa": 3.7, "kinetic_energy_and_motion": "O 93%"}, {"frequency_cm-1": 530, "symmetry": "B2", "allowed_in": "Raman and infrared", "gruneisen_parameter": 1.26, "slope_cm-1_per_GPa": 4.8, "kinetic_energy_and_motion": "O 90%"}, {"frequency_cm-1": 554, "symmetry": "A1", "allowed_in": "Raman and infrared", "gruneisen_parameter": 1.23, "slope_cm-1_per_GPa": 4.8, "kinetic_energy_and_motion": "O 94%"}, {"frequency_cm-1": 557, "symmetry": "B1", "allowed_in": "Raman and infrared", "gruneisen_parameter": 0.98, "slope_cm-1_per_GPa": 3.9, "kinetic_energy_and_motion": "O 96%"}, {"frequency_cm-1": 590, "symmetry": "A2", "allowed_in": "Raman", "gruneisen_parameter": 0.73, "slope_cm-1_per_GPa": 3.1, "kinetic_energy_and_motion": "O 84%, Sc 16%; stretches Sc–O"}, {"frequency_cm-1": 591, "symmetry": "B2", "allowed_in": "Raman and infrared", "gruneisen_parameter": 1.09, "slope_cm-1_per_GPa": 4.6, "kinetic_energy_and_motion": "O 99%"}, {"frequency_cm-1": 620, "symmetry": "A1", "allowed_in": "Raman and infrared", "gruneisen_parameter": 0.9, "slope_cm-1_per_GPa": 4.0, "kinetic_energy_and_motion": "O 90%; stretches Sc–O"}, {"frequency_cm-1": 642, "symmetry": "B2", "allowed_in": "Raman and infrared", "gruneisen_parameter": 0.8, "slope_cm-1_per_GPa": 3.6, "kinetic_energy_and_motion": "O 95%; stretches Sc–O"}], "bulk_modulus_GPa": 141, "percent_change_of_axes_for_1_percent_of_volume": {"a": 0.37, "b": 0.35, "c": 0.28}}, "ground_state": {"method": "r²SCAN", "program": "dft", "energy_above_hull_meV_per_atom": 58, "magnetic_order": "antiferromagnetic", "kind_of_order_is_decided_in_this_method": false}, "notes_on_the_results": {"notes": ["A separate calculation of its harmonic spectrum, by frozen waves, found no imaginary mode at its own wavevectors.", "The remaining notes are on the crystal's structure and ground state.", "The crystal lies 58 meV per atom above another structure of this formula, one built by analogy with a form of Ho₃ScO₆, in space group R-3.", "The magnetic order is undecided, since the lowest states are too close to rank with confidence.", "The gap depends on the order: in r²SCAN and on the same k-points, another state, with a net moment of 7.0 μB per formula unit, has a gap that is 0.08 eV narrower."]}, "run_times": {"this_property": ["r²SCAN relaxation in a fixed cell, 6 runs (20 atoms, 128 k-points, spin-polarised): from 68 s (3 steps) to 2.1 min (5 steps) on 16 vCPUs (AMD EPYC), summing to 9.6 min.", "r²SCAN finite-difference Γ-point phonons with their ground state, 3 runs (20 atoms, 36 k-points, spin-polarised): 21 to 29 min each on 16 vCPUs (Intel Xeon), summing to 71 min.", "Together these used 21 vCPU-hours."]}}